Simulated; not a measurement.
{"formula": "Fe3Co4Ir", "space_group": "P4/mmm", "property": "Bader charges", "method": {"name": "r²SCAN, with Bader's analysis of the density", "program": "our DFT code", "known_error": "In our tests on over 100 crystals, our DFT code's and VASP's mean charges of an element differed by 0.01 e in the median, and by about 0.3 e at most, in perchlorates, where our DFT code's match a calculation with all the electrons."}, "notes": ["Sites are numbered by element in the order of the structure's list, and are given only where an element's atoms differ by 0.05 e or more.", "A Bader charge is not an oxidation state: in a salt it's usually smaller, and in an alloy it also counts how the atoms share the space.", "Our own script averages the atoms' charges, and gives any maximum of the density on a bond between two like atoms of a non-metal or metalloid to those atoms.", "Electrons between the atoms, as in an electride, count as an atom's unless the density has a maximum there.", "The values leave out spin–orbit coupling.", "The remaining notes are on the crystal's structure and ground state.", "r²SCAN puts the magnetic metals Cr, Fe and Co too low in energy beside many of their compounds, so one that has been made can seem unstable, most of all where that element is among its competing phases.", "The magnetic orders were compared without spin–orbit coupling, which is strong on Ir, and can change which is lowest.", "r²SCAN can give a metal moments that are too large, or that the real one lacks, and can choose the wrong order."], "structure": {"cell": {"a": 4.011, "c": 5.885}, "sites": [["Fe", "1a", 0, 0, 0], ["Fe", "1b", 0, 0, 0.5], ["Fe", "1c", 0.5, 0.5, 0], ["Co", "4i", 0, 0.5, 0.2388], ["Ir", "1d", 0.5, 0.5, 0.5]], "relaxed_in": "r²SCAN", "starting_structure": "a calculated one from the Alexandria database"}, "values": {"mean_charges_e": {"Fe": 0.36, "Co": -0.02, "Ir": -0.98}, "charges_of_unlike_sites_e": {"Fe1": 0.28, "Fe2": 0.5, "Fe3": 0.31}, "mean_basin_volumes_Å3": {"Fe": 10.7, "Co": 11.2, "Ir": 17.8}}, "ground_state": {"method": "r²SCAN", "program": "our DFT code", "energy_above_hull_meV_per_atom": 26, "magnetic_order": "ferromagnetic"}, "run_times": {"this_property": ["Our DFT code, r²SCAN single point with Bader charges (8 atoms, 864 k-points, spin-polarised): 74 s on 4 vCPUs (AMD EPYC)."]}}